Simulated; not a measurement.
{"formula": "CsLaP4O12", "space_group": "P2_1", "property": "the gap in a hybrid made for molecules, with unscreened exchange at long range", "method": {"name": "a long-range corrected hybrid, starting from the crystal as relaxed in r²SCAN", "program": "dft", "settings": {"hybrid": "LC-wPBE"}, "run_in": "LC-ωPBE", "as_run": ["The DFT code calculated the crystal as relaxed in r²SCAN, with no atom moved, in LC-ωPBE, which has no exact exchange at short range and 100% at long range, on PBE."], "in_general": "CAM-B3LYP (Yanai et al., 2004) and LC-ωPBE (Vydrov and Scuseria, 2006) lack a crystal's screening. Spin–orbit coupling and zero-point motion are left out. Allowing for those, in our tests CAM-B3LYP's gaps were 1 to 3 eV too wide in semiconductors and main-group oxides, and LC-ωPBE's 4 to 5, reaching 5 and 7 with partly filled d shells. CAM-B3LYP was within about 1 eV in alkali halides and alkaline-earth fluorides. The DFT code gives the levels and the moments. Our own scripts find the band edges, taking levels between the k-mesh's points from a like hybrid of shorter range."}, "notes": ["The DFT code calculated the crystal as relaxed in r²SCAN, with no atom moved, in LC-ωPBE, which has no exact exchange at short range and 100% at long range, on PBE."], "structure": {"cell": {"a": 7.262, "b": 9.34, "c": 8.883, "beta": 99.41}, "sites": [["Cs", "2a", 0.173, 0.0025, 0.1777], ["La", "2a", 0.2968, 0.837, 0.6973], ["P", "2a", 0.1479, 0.4621, 0.5441], ["P", "2a", 0.1956, 0.41, 0.2278], ["P", "2a", 0.4158, 0.6111, 0.072], ["P", "2a", 0.4392, 0.2299, 0.6267], ["O", "2a", 0.0038, 0.8674, 0.8161], ["O", "2a", 0.0355, 0.8883, 0.4897], ["O", "2a", 0.1591, 0.5979, 0.6316], ["O", "2a", 0.2281, 0.4917, 0.3893], ["O", "2a", 0.2291, 0.5382, 0.1157], ["O", "2a", 0.2926, 0.3546, 0.6406], ["O", "2a", 0.3445, 0.2999, 0.2312], ["O", "2a", 0.3458, 0.0893, 0.5931], ["O", "2a", 0.3557, 0.6826, 0.924], ["O", "2a", 0.424, 0.783, 0.4676], ["O", "2a", 0.427, 0.0068, 0.9102], ["O", "2a", 0.4559, 0.7346, 0.1984]], "relaxed_in": "r²SCAN", "starting_structure": "a measured one from the Crystallography Open Database"}, "values": {"band_gap_by_LC-ωPBE_in_eV": 12.77}, "notes_on_the_results": {"notes": ["Band gap (LC-ωPBE): 12.77 eV, indirect, from a point near k = (0.2, 0.25, 0.3) to Γ. The least direct gap is 12.78 eV, at Γ. r²SCAN's own gap is 6.07 eV, and direct, at a point near k = (0.16, 0.22, 0.4). Here k is in the reciprocal axes of the conventional cell."]}, "run_times": {"this_calculation": ["LC-ωPBE single point (36 atoms, 12 k-points): 4.2 min on 16 vCPUs (Intel Xeon).", "The DFT code, double-range-separated hybrid single point with band energies (36 atoms, 12 k-points, bands at 9 k-points): 5.2 min on 16 vCPUs (AMD EPYC).", "Together these used 2.5 vCPU-hours."]}}